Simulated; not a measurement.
{"formula": "LaPtAlGe2", "space_group": "I4mm", "property": "orbital make-up of the electronic states", "method": {"name": "r²SCAN, with Löwdin's projections of the states", "program": "our DFT code", "known_error": "In our tests on 61 crystals, our DFT code and VASP agreed within 0.05 eV on a centre and 1 point on a share nine times in ten, but another choice of orbitals often changes a share by 10 to 60% of itself, and typically moves a centre by 0.1 eV, or by 0.3 for an early metal's d and 0.7 for a metal's p."}, "notes": ["Our DFT code projects the states on free atoms' orbitals, made orthogonal by Löwdin's method, and our own script averages over energy, so counts and shares are approximate.", "A shell's centre is the mean energy of the middle 80% of its filled states, over all its element's atoms, and its marks are the means around their 10% and 90% points. Its count includes its share of the bonds, so a formally empty shell has one too.", "Energies are from the Fermi level, and states are counted down to −12 eV, or −17 for La 5d, Al 3p, Ge 4s and Ge 4p. A shell may have gaps between its marks, so its centre is a mean and needn't be a level. Weight in a distant band can pull a mark far out, and the centre too.", "Densities of states are of both spins, and are converged to about 5%, except beside narrow peaks and in dips. Those at the Fermi level are averaged over about 0.1 eV, so beside a steep edge they take in its tail.", "The rest of the states lies in shells that aren't named, such as most elements' outer s, or in no orbital, as between the atoms. Most metals' empty p shells aren't projected on, so their neighbours' counts and shares take in part of that weight.", "The d shell of La is wide enough to take in part of the neighbours' states, so its weight in the filled states and at the Fermi level can be too high.", "The f shell of La is empty in the free atom, so its count is mixed in from other states, and its weight in the filled states and at the Fermi level depends much on the projection.", "These states are calculated without spin–orbit coupling, which would split Pt 5d."], "values": {"filled_shells": {"La 5d": {"electrons_per_atom": 2.1, "centre_eV": -2.95, "lower_mark_eV": -8.1, "upper_mark_eV": -0.7}, "La 4f": {"electrons_per_atom": 0.2, "centre_eV": -1.77, "lower_mark_eV": -5.4, "upper_mark_eV": -0.2}, "Pt 5d": {"electrons_per_atom": 8.9, "centre_eV": -4.15, "lower_mark_eV": -5.8, "upper_mark_eV": -2.3}, "Al 3p": {"electrons_per_atom": 2.0, "centre_eV": -3.8, "lower_mark_eV": -9.8, "upper_mark_eV": -0.8}, "Ge 4s": {"electrons_per_atom": 1.4, "centre_eV": -8.75, "lower_mark_eV": -11.1, "upper_mark_eV": -2.6}, "Ge 4p": {"electrons_per_atom": 2.7, "centre_eV": -3.56, "lower_mark_eV": -7.1, "upper_mark_eV": -1.0}}, "states_at_the_fermi_level_per_eV_per_atom": 0.38, "mean_states_per_eV_per_atom_in_ranges_from_the_fermi_level": {"−1.5 to 0 eV": 0.37, "−0.3 to 0 eV": 0.38, "0 to 0.3 eV": 0.34, "0 to 1.5 eV": 0.36}, "shares_at_the_fermi_level_percent": {"Ge 4p": 33, "La 5d": 18, "Al 3p": 14, "Pt 5d": 14, "Ge 4s": 8, "La 4f": 7, "the rest": 7}, "states_at_the_fermi_level_per_eV_per_atom_of_its_element": {"La 5d": 0.33, "La 4f": 0.13, "Pt 5d": 0.26, "Al 3p": 0.27, "Ge 4s": 0.076, "Ge 4p": 0.31}}, "structure": {"cell": {"a": 4.5, "c": 9.953}, "sites": [["La", "2a", 0, 0, 0], ["Pt", "2a", 0, 0, 0.3613], ["Al", "2a", 0, 0, 0.6046], ["Ge", "4b", 0, 0.5, 0.2459]], "relaxed_in": "r²SCAN", "starting_structure": "a calculated one from the Open Quantum Materials Database"}, "ground_state": {"method": "r²SCAN", "program": "our DFT code", "energy_above_hull_meV_per_atom": 79, "magnetic_order": "none"}, "notes_on_the_results": {"notes": ["Within 1.5 eV of the Fermi level the density of states, per eV and atom and averaged over about 0.1 eV, is highest (0.92) at the upper end of that range. Within 1.5 eV of the Fermi level it is lowest (0.17) at +0.95 eV."]}, "run_times": {"this_property": ["Our DFT code, r²SCAN single point with density of states (5 atoms, 9×9×9 k-mesh, 16×16×16 k-mesh for the density of states): 59 s on 4 vCPUs (AMD EPYC)."]}}